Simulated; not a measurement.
{"formula": "Sb2Se3", "space_group": "Pnma", "property": "a dopant's or impurity's charge states, levels and formation energy", "of": {"defect": "Mo on Sb's site", "site": ["Sb", "4c", 0.3552, 0.25, 0.9615]}, "series": ["Guests on Sb's site in Sb2Se3 (Pnma)", "Mo on Sb's site in different crystals"], "results": {"r²SCAN+rVV10": {"method": {"name": "r²SCAN+rVV10 supercell at one k-point, searched from several starting structures in PBEsol, corrected for its size, and set against HSE06's band edges", "program": "VASP 6.6.1 for the supercells and the alignment of the band edges, and our DFT code for the host's permittivities, gap in HSE06 and competing phases, with our own scripts for the search, the relaxations and the size correction", "known_error": "As it's run here, against 33 measured levels of 4d and 5d metals on a site (21 in Si or Ge), this method was 0.18 eV off on average, or 14% of the gap (35% at worst), and mostly too high, where guessing mid-gap is 26% off. Any that it didn't find in the gap (5) count as at its edge. That passed our mark. The tests of the method as it's run here weren't blind: the calculation, and our rules for which values count, were refined after results on those cases had been seen, though nothing was fitted to them. Formation energies were checked only for 8 interstitial 3d metals in Si, and were 0.43 eV (16%) from measured ones on average, and mostly too low.", "formation_energies": "They are VASP's, and aren't shifted to our DFT code's, since no repeat in that code gave one. Only one of the host's elements is set by our DFT code's formation energy of the host. VASP's PAW files here are lighter, and on 247 binary compounds such files' formation energies differed from our DFT code's by 2% on average, but by up to 0.6 eV an ion in oxides."}, "values": {"stable_charges": null, "transition_levels": null, "formation_energy_with_fermi_level_at_valence_band_top_eV": null, "formation_energy_with_fermi_level_in_mid_gap_eV": null}}, "HSE06": {"method": {"name": "HSE06 supercell at one k-point, with the atoms relaxed from where r²SCAN+rVV10 left them after a search in PBEsol, and corrected for its size", "program": "Our DFT code, after the semilocal runs in VASP 6.6.1, with our own scripts for the search, the relaxations and the size correction", "known_error": "As it's run here, against 33 measured levels of 4d and 5d metals on a site (21 in Si or Ge), this method was 0.12 eV off on average, or 10% of the gap (32% at worst), and mostly too high, where guessing mid-gap is 26% off. Any that it didn't find in the gap (6) count as at its edge. That passed our mark. The tests of the method as it's run here weren't blind: the calculation, and our rules for which values count, were refined after results on those cases had been seen, though nothing was fitted to them."}, "values": {"stable_charges": null, "transition_levels": null}}, "DD-RSH-CAM": {"method": {"name": "DD-RSH-CAM supercell at one k-point, with the atoms relaxed from where r²SCAN+rVV10 left them after a search in PBEsol, and corrected for its size", "program": "Our DFT code, after the semilocal runs in VASP 6.6.1, with our own scripts for the search, the relaxations and the size correction", "known_error": "As it's run here, against 31 measured levels of 4d and 5d metals on a site (21 in Si or Ge), this method was 0.17 eV off on average, or 13% of the gap (32% at worst), and mostly too high, where guessing mid-gap is 25% off. Any that it didn't find in the gap (6) count as at its edge. That passed our mark. It gave no value for 2 more. The tests of the method as it's run here weren't blind: the calculation, and our rules for which values count, were refined after results on those cases had been seen, though nothing was fitted to them."}, "values": {"stable_charges": null, "transition_levels": null}}}, "explaining_quantities": {"about": "These are for the first supercell, and the charges that came out stable, except those whose energy is only an estimate. Each functional relaxes from the last one's structure, and stops once it's predicted to gain under 8 meV more (16 in r²SCAN, after its first step), so distances may be a few hundredths of an Å off its own minimum, or still the last one's. One k-point can split bonds that should be equal, by as much as 6% for a soft centre in a narrow gap, and so a splitting of that size doesn't show a real distortion. A guest's move off its site may be false too. Orbitals are Kohn–Sham ones at the supercell's one k-point, which misses the band edges, and count from that functional's own valence-band top with no correction for the cell's charge, so they aren't transition levels. The nearest atoms needn't all be bonded.", "host_band_edges_on_r²SCAN+rVV10's_structure_with_the_mean_potentials_aligned": {"r²SCAN+rVV10": {"valence_band_top_eV": 0.0, "conduction_band_bottom_eV": 1.09}, "HSE06": {"valence_band_top_eV": -0.21, "conduction_band_bottom_eV": 1.21}}, "r²SCAN+rVV10": {"moments_and_shares": "within VASP's atomic spheres", "nearest_atoms_of_the_replaced_atom_Å": {"Se": [2.6, 2.8, 2.81, 2.99, 3.01]}, "by_charge": {"+3": {"is_settled": false, "nearest_atoms_Å": {"Se": [2.28, 2.47, 2.48, 2.59, 2.6]}, "guest_off_its_site_Å": 0.7, "largest_move_of_a_host_atom_Å": 0.44, "the_cell's_moment_μB": 0, "highest_filled_orbital": {"eV": 0.02, "percent_on_the_guest": 1}, "lowest_empty_orbital": {"eV": 0.4, "percent_on_the_guest": 54}}, "+2": {"is_settled": false, "nearest_atoms_Å": {"Se": [2.28, 2.51, 2.52, 2.61, 2.62]}, "guest_off_its_site_Å": 0.77, "largest_move_of_a_host_atom_Å": 0.47, "the_cell's_moment_μB": 1, "moment_on_the_guest_μB": 0.95, "highest_filled_orbital": {"eV": 0.07, "percent_on_the_guest": 41}, "lowest_empty_orbital": {"eV": 0.63, "percent_on_the_guest": 55}}, "0": {"is_settled": false, "nearest_atoms_Å": {"Se": [2.48, 2.64, 2.64, 2.65, 2.65]}, "guest_off_its_site_Å": 0.28, "the_cell's_moment_μB": 3, "moment_on_the_guest_μB": 2.42, "highest_filled_orbital": {"eV": 0.27, "percent_on_the_guest": 44}, "lowest_empty_orbital": {"eV": 1.32, "percent_on_the_guest": 5}}}}, "HSE06": {"moments_and_shares": "Hirshfeld's and Voronoi's, in our DFT code", "nearest_atoms_of_the_replaced_atom_Å": {"Se": [2.58, 2.79, 2.8, 2.97, 2.99]}, "by_charge": {"+3": {"is_settled": false, "nearest_atoms_Å": {"Se": [2.25, 2.45, 2.46, 2.57, 2.57]}, "guest_off_its_site_Å": 0.72, "largest_move_of_a_host_atom_Å": 0.46, "the_cell's_moment_μB": 0, "highest_filled_orbital": {"eV": 0.04, "percent_on_the_guest": 0}, "lowest_empty_orbital": {"eV": 0.7, "percent_on_the_guest": 38}}, "+2": {"is_settled": false, "nearest_atoms_Å": {"Se": [2.25, 2.51, 2.51, 2.6, 2.6]}, "guest_off_its_site_Å": 0.77, "largest_move_of_a_host_atom_Å": 0.46, "the_cell's_moment_μB": 1, "moment_on_the_guest_μB": 0.93, "highest_filled_orbital": {"eV": -0.02, "percent_on_the_guest": 1}, "lowest_empty_orbital": {"eV": 1.03, "percent_on_the_guest": 39}}, "0": {"is_settled": false, "nearest_atoms_Å": {"Se": [2.48, 2.63, 2.64, 2.64, 2.64]}, "guest_off_its_site_Å": 0.24, "largest_move_of_a_host_atom_Å": 0.31, "the_cell's_moment_μB": 3, "moment_on_the_guest_μB": 2.47, "highest_filled_orbital": {"eV": 0.14}, "lowest_empty_orbital": {"eV": 1.75, "percent_on_the_guest": 2}}}}, "DD-RSH-CAM": {"moments_and_shares": "Hirshfeld's and Voronoi's, in our DFT code", "nearest_atoms_of_the_replaced_atom_Å": {"Se": [2.58, 2.79, 2.8, 2.98, 3.0]}, "by_charge": {"+3": {"is_settled": false, "nearest_atoms_Å": {"Se": [2.25, 2.45, 2.45, 2.57, 2.57]}, "guest_off_its_site_Å": 0.71, "largest_move_of_a_host_atom_Å": 0.47, "the_cell's_moment_μB": 0, "highest_filled_orbital": {"eV": 0.03, "percent_on_the_guest": 0}, "lowest_empty_orbital": {"eV": 0.7, "percent_on_the_guest": 37}}, "+2": {"is_settled": false, "nearest_atoms_Å": {"Se": [2.26, 2.51, 2.51, 2.6, 2.6]}, "guest_off_its_site_Å": 0.75, "largest_move_of_a_host_atom_Å": 0.46, "the_cell's_moment_μB": 1, "moment_on_the_guest_μB": 1.09, "highest_filled_orbital": {"eV": -0.03, "percent_on_the_guest": 1}, "lowest_empty_orbital": {"eV": 0.89, "percent_on_the_guest": 36}}, "0": {"is_settled": false, "nearest_atoms_Å": {"Se": [2.49, 2.64, 2.64, 2.65, 2.65]}, "guest_off_its_site_Å": 0.24, "largest_move_of_a_host_atom_Å": 0.31, "the_cell's_moment_μB": 3, "moment_on_the_guest_μB": 2.53, "highest_filled_orbital": {"eV": 0.06, "percent_on_the_guest": 15}, "lowest_empty_orbital": {"eV": 1.67, "percent_on_the_guest": 2}}}}}, "structure": {"host": {"relaxed_in": "r²SCAN+rVV10", "relaxed_by": "our DFT code", "cell": {"a": 12.011, "b": 3.989, "c": 11.609}, "sites": [["Sb", "4c", 0.0304, 0.25, 0.171], ["Sb", "4c", 0.3552, 0.25, 0.9615], ["Se", "4c", 0.0531, 0.25, 0.6286], ["Se", "4c", 0.2104, 0.25, 0.3061], ["Se", "4c", 0.3721, 0.25, 0.5542]], "starting_structure": "a measured one from the Crystallography Open Database"}, "defect_in_r²SCAN+rVV10": {"supercell_vectors_Å": [[0.0, 0.0, -11.609], [0.0, -11.966, 0.0], [-12.011, 0.0, 0.0]], "the_16_nearest_atoms_from_the_guest_by_charge_Å": {"+3, not settled": [["Se", 2.0, -0.02, -1.1], ["Se", -1.17, 1.7, -1.35], ["Se", -1.18, -1.73, -1.32], ["Se", 0.38, 1.76, 1.86], ["Se", 0.38, -1.74, 1.88], ["Sb", 2.98, -2.05, 1.25], ["Sb", 2.98, 2.07, 1.21], ["Sb", 0.84, 1.95, -3.31], ["Sb", 0.81, -1.99, -3.33], ["Sb", -0.57, -3.99, 0.25], ["Sb", -0.57, 3.99, 0.24], ["Se", -3.32, 1.96, 1.3], ["Se", -3.35, -2.04, 1.3], ["Se", 1.82, -4.01, -0.8], ["Se", 1.84, 4.01, -0.8], ["Se", -0.5, -0.01, -4.52]], "+2, not settled": [["Se", 1.98, -0.01, -1.13], ["Se", -1.25, 1.72, -1.34], ["Se", -1.27, -1.73, -1.32], ["Se", 0.34, 1.77, 1.89], ["Se", 0.33, -1.75, 1.92], ["Sb", 2.9, -2.04, 1.26], ["Sb", 2.91, 2.08, 1.22], ["Sb", 0.75, 1.96, -3.31], ["Sb", 0.73, -1.99, -3.31], ["Sb", -0.69, -3.95, 0.26], ["Sb", -0.67, 3.95, 0.26], ["Se", -3.39, 1.96, 1.32], ["Se", -3.42, -2.04, 1.32], ["Se", 1.72, -4.02, -0.77], ["Se", 1.74, 4.03, -0.77], ["Se", -0.55, -0.01, -4.52]], "0, not settled": [["Se", 2.22, -0.03, -1.09], ["Se", -0.98, 1.81, -1.66], ["Se", -0.99, -1.83, -1.63], ["Se", 0.78, -1.84, 1.74], ["Se", 0.79, 1.84, 1.74], ["Se", -2.94, 1.83, 1.09], ["Se", -2.99, -2.12, 1.11], ["Sb", 3.26, -1.98, 0.82], ["Sb", 3.27, 1.98, 0.8], ["Sb", -0.27, 3.92, 0.02], ["Sb", -0.28, -3.95, 0.02], ["Sb", 1.12, 1.93, -3.33], ["Sb", 1.11, -2.01, -3.33], ["Se", -2.02, -0.1, 4.03], ["Se", 2.11, 4.0, -1.06], ["Sb", 1.87, 0.0, 4.27]]}}}, "notes": {"on all the methods": ["Charges from +3 to −3 were calculated, in a supercell of 60 atoms whose images lie 11.6 Å apart. There, at one mean-value k-point, away from Γ, VASP relaxed 95 defect structures with PBEsol, and then, with r²SCAN+rVV10, the best at each charge that the defect held. A relaxation stops, often at its first step in the second functional, once it is predicted to gain under 4 meV more in the first or 8 meV in the second (16 after its first step), and that gain is counted. One that runs out of steps may have up to 50 meV left. The size correction (after Kumagai and Oba) uses a static permittivity of 13 to 109 by axis. Each of two sites of Sb had its own search through the charges. The numbers here are for the site Sb2, on which the defect costs least in PBEsol at a charge of +3.", "The levels on the other site are only for information, and are from r²SCAN+rVV10's energies, counted from HSE06's valence-band top. On Sb1 it costs 0.06 eV less in mid-gap, and has (+3/0) at 0.44 eV; (0/−2) at 1.12 eV.", "Only the nearest neighbours are listed, so longer bonds may be left out.", "An element's sites are numbered in the order in which the structure lists them.", "Every value leaves out spin–orbit coupling, which in r²SCAN+rVV10 narrows the host's gap by 0.09 eV (8%).", "The host was relaxed with its symmetry kept. On a coarser k-mesh that both codes took, VASP's gap with the supercell's PAW files differs from our DFT code's in HSE06 by −0.030 eV (−2.1%), and in DD-RSH-CAM by −0.054 eV (−4.0%). The conduction-band bottom is set by our DFT code's gap, so depths below it from VASP's cells would change by as much against VASP's own.", "DD-RSH-CAM's share of exact exchange comes from the electronic permittivity in r²SCAN, and wasn't made self-consistent. Fitted to the screening in the random-phase approximation on r²SCAN's bands, its inverse range is 1.19 Å⁻¹.", "The search can miss a lower structure. In the quickest 59 settled defects of a random sample, twelve further random starting structures at each charge that they held lowered the least energy at some Fermi level by over 0.1 eV in 8, in r²SCAN's first supercell, and by up to 1.3 eV (26% of that gap). This record's search had no such random structures.", "These energies are the first supercell's alone, at one k-point. ", "To scale any error here, 0.1 eV is 7.1% of this crystal's gap in HSE06. The tests and other runs of ours that the methods' notes cite mostly used earlier builds of the programs."], "on r²SCAN+rVV10": ["The band edges are HSE06's, by our DFT code, 1.4 eV apart, with the top placed by VASP. Aligned by the mean electrostatic potential, HSE06's valence-band top lies 0.21 eV below r²SCAN+rVV10's, and its conduction-band bottom 0.12 eV above r²SCAN+rVV10's, whose gap is 1.09 eV with the supercell's settings. Unless it is said below, a deep level stays put while those edges move, so its depth changes by that edge's shift.", "The defect's levels aren't settled, since at a charge of −3 a rearrangement reached the far half of the cell. Started from the same rearrangement, the perfect supercell gains nothing that matters in PBEsol, so the rearrangement is the defect's own, and reaches too far for this cell.", "The study goes on without counting those runs of the defect, so none of the numbers below is settled. As the Fermi level rises through the gap, the defect's charge goes from +3 to +2, then 0. (+3/+2) lies 0.41 eV above the valence-band top and 1.00 eV below the conduction-band bottom. (+2/0) lies 0.51 eV above the valence-band top and 0.90 eV below the conduction-band bottom. It takes more than one electron at once, but there the charge +1 lies 0.04 eV higher, so near that a negative U isn't shown.", "At a charge of +3, it has 5 Se at 2.28 to 2.60 Å, where Sb had 5 Se at 2.60 to 2.99 Å, and lies 0.7 Å off the site. At a charge of +2, with one unpaired electron and 78% of the atoms' spin on one Mo, it has 5 Se at 2.28 to 2.62 Å, where Sb had 5 Se at 2.60 to 2.99 Å, and lies 0.8 Å off the site. At a charge of 0, with three unpaired electrons and 87% of the atoms' spin on one Mo, it has 5 Se at 2.48 to 2.65 Å, where Sb had 5 Se at 2.60 to 2.99 Å, and lies 0.3 Å off the site.", "Formation energy, not settled: 1.79 eV with the Fermi level in mid-gap (0.37 eV at the valence-band top and 1.79 eV at the conduction-band bottom), under the conditions of growth that favour the defect most, with chemical potentials, counted from the elements at 0 K, of −1.30 eV for Mo and 0.00 eV for Sb, in equilibrium with elemental Sb and solid MoSe₂ from the Materials Project.", "At a charge of +2 the defect can capture an electron from the conduction-band bottom, which frees 0.87 eV. Its luminescence isn't settled, since its levels aren't, so these numbers are only for information. The atoms then move, by 6.3 amu^½ Å in mass-weighted distance, and give 0.37 eV to phonons, so the emission peaks at 0.50 eV. Of that relaxation, 0.09 eV is the correction for the cell's size, mostly for the ions' polarisation beyond it. The motion and its forces are only those within the cell. By the forces that set off that motion, the phonons' mean energy is 17 meV, and so the Huang–Rhys factor is 21. That makes the band 0.19 eV wide at half its height in the cold, and 0.33 eV at 300 K. The two states' parabolas cross 0.17 eV up, which is the classical barrier to capture without light. Any error in HSE06's gap passes into these energies. This capture is at the level (+2/+1), 0.55 eV above the valence-band top and 0.87 eV below the conduction-band bottom. That isn't among the levels above, since the state at a charge of +1 misses being stable by 0.04 eV where it comes nearest. In that state, with two unpaired electrons and 83% of the atoms' spin on one Mo, it has 5 Se at 2.37 to 2.65 Å, where Sb had 5 Se at 2.60 to 2.99 Å, and lies 0.4 Å off the site.", "At a charge of −3 at least one starting structure didn't settle, or moved atoms too far out for this cell, and is left out. Where Mo has a partly filled d or f shell, its levels are less sure, since r²SCAN misplaces such a shell.", "These further numbers aren't settled. Another state at a charge of −3 isn't counted, since a rearrangement reached the far half of the cell. If it is counted, then by r²SCAN+rVV10's own states, at +3, +2, +1, 0, −1, −2 and −3, the uncounted state at a charge of −3 misses being stable by 0.15 eV.", "The chemical potentials rest on energies at 0 K in r²SCAN+rVV10, by our DFT code, of the elements, the host and any competing phases, each relaxed within its symmetry and searched for lower magnetic states in small cells. Those phases were picked from lists of known and predicted crystals by earlier calculations and learned potentials' estimates, so one may have been missed. Unmeasured cells that seem to be only the host with a little of the guest weren't counted."], "on HSE06": ["The defect's levels aren't settled, since at a charge of −3 a rearrangement reached the far half of the cell. Started from the same rearrangement, the perfect supercell gains nothing that matters in PBEsol, so the rearrangement is the defect's own, and reaches too far for this cell. The study goes on without counting those runs of the defect, so none of the numbers below is settled.", "Our DFT code then relaxed the perfect cell and eight of the defect's structures in HSE06, on the same lattice but without dispersion forces. The perfect cell's atoms moved by up to 0.03 Å, which gained 0.14 eV, and the defect's structures were given the same moves beforehand. The valence-band top and the gap of 1.44 eV are HSE06's by our DFT code for the crystal's own cell, whose atoms were relaxed likewise, but on a k-mesh and with its symmetry kept. That widened the gap by 0.03 eV.", "At each structure's end our DFT code searched for a lower electronic state, with the net spin free. The atoms were held in that search, so it can miss a state that is lower only once they have moved. For the states that count it found none more than 0.03 eV lower.", "As the Fermi level rises through the gap, the defect's charge goes from +3 to +2, then 0. (+3/+2) lies 0.22 eV above the valence-band top and 1.22 eV below the conduction-band bottom. (+2/0) lies 0.39 eV above the valence-band top and 1.05 eV below the conduction-band bottom. It takes more than one electron at once, but there the charge +1 lies 0.04 eV higher, so near that a negative U isn't shown.", "Counting from the valence-band top, the study from r²SCAN+rVV10's energies, in HSE06's gap of 1.41 eV on r²SCAN's structure, has (+3/+2) at 0.41 eV; (+2/0) at 0.51 eV.", "At a charge of +3, it has 5 Se at 2.25 to 2.57 Å, where Sb had 5 Se at 2.57 to 2.98 Å, and lies 0.7 Å off the site. At a charge of +2, with one unpaired electron and 72% of the atoms' spin on one Mo, it has 5 Se at 2.25 to 2.60 Å, where Sb had 5 Se at 2.57 to 2.98 Å, and lies 0.8 Å off the site. At a charge of 0, with three unpaired electrons and 82% of the atoms' spin on one Mo, it has 5 Se at 2.48 to 2.64 Å, where Sb had 5 Se at 2.57 to 2.98 Å.", "In HSE06 some of the charge is in a band at a charge of −3, so that state is left out.", "The defect's own relaxation in HSE06 gained 0.03 eV at +3, 0.03 eV at +2, 0.02 eV at +1, 0.03 eV at 0, 0.04 eV at −1 and 0.04 eV at −2.", "At a charge of +2 the defect can capture an electron from the conduction-band bottom, which frees 1.00 eV. Its luminescence isn't settled, since its levels aren't, so these numbers are only for information. The atoms then move, by 6.3 amu^½ Å in mass-weighted distance, and give 0.40 eV to phonons, so the emission peaks at 0.60 eV. Of that relaxation, 0.10 eV is the correction for the cell's size, mostly for the ions' polarisation beyond it. The motion and its forces are only those within the cell. By the forces that set off that motion, the phonons' mean energy is 23 meV, and so the Huang–Rhys factor is 18. That makes the band 0.22 eV wide at half its height in the cold, and 0.35 eV at 300 K. The two states' parabolas cross 0.23 eV up, which is the classical barrier to capture without light. Any error in HSE06's gap passes into these energies. This capture is at the level (+2/+1), 0.44 eV above the valence-band top and 1.00 eV below the conduction-band bottom. That isn't among the levels above, since the state at a charge of +1 misses being stable by 0.04 eV where it comes nearest. In that state, with two unpaired electrons and 80% of the atoms' spin on one Mo, it has 5 Se at 2.34 to 2.63 Å, where Sb had 5 Se at 2.57 to 2.98 Å, and lies 0.5 Å off the site.", "At a charge of −3 at least one starting structure didn't settle, or moved atoms too far out for this cell, and is left out. Where Mo has a partly filled d or f shell, its levels are less sure, since its starting structures and spins come from semilocal functionals, and a hybrid too can misplace such a shell. That near the valence-band top, and at so high a charge, (+3/+2) may not lie in the gap at all, given the error of the correction for the cell's size.", "These further numbers aren't settled. A state at a charge of −3 isn't counted, since a rearrangement reached the far half of the cell before the hybrid's own relaxation. If it is counted, then by HSE06's own states, at +3, +2, +1, 0, −1, −2 and −3, (0/−3) lies 0.04 eV below the conduction-band bottom."], "on DD-RSH-CAM": ["The defect's levels aren't settled, since at a charge of −3 a rearrangement reached the far half of the cell. Started from the same rearrangement, the perfect supercell gains nothing that matters in PBEsol, so the rearrangement is the defect's own, and reaches too far for this cell. The study goes on without counting those runs of the defect, so none of the numbers below is settled.", "Our DFT code then relaxed the perfect cell and eight of the defect's structures in DD-RSH-CAM, on the same lattice but without dispersion forces. The perfect cell's atoms moved by up to 0.03 Å, which gained 0.07 eV, and the defect's structures were given the same moves beforehand. The valence-band top and the gap of 1.37 eV are DD-RSH-CAM's by our DFT code for the crystal's own cell, whose atoms were relaxed likewise, but on a k-mesh and with its symmetry kept. That widened the gap by 0.02 eV. DD-RSH-CAM's share of exact exchange falls from 100% at short range to 7% at long range, which is the inverse of the crystal's electronic permittivity, and is half way between at 0.4 Å.", "At each structure's end our DFT code searched for a lower electronic state, with the net spin free. The atoms were held in that search, so it can miss a state that is lower only once they have moved. For the states that count it found none more than 0.03 eV lower.", "As the Fermi level rises through the gap, the defect's charge goes from +3 to +2, then 0. (+3/+2) lies 0.15 eV above the valence-band top and 1.22 eV below the conduction-band bottom. (+2/0) lies 0.26 eV above the valence-band top and 1.11 eV below the conduction-band bottom. It takes more than one electron at once, but there the charge +1 lies 0.04 eV higher, so near that a negative U isn't shown.", "Counting from the valence-band top, the study from r²SCAN+rVV10's energies, in HSE06's gap of 1.4 eV, has (+3/+2) at 0.41 eV; (+2/0) at 0.51 eV. That puts (+3/+2) 1.00 eV and (+2/0) 0.90 eV below HSE06's conduction-band bottom.", "At a charge of +3, it has 5 Se at 2.25 to 2.57 Å, where Sb had 5 Se at 2.57 to 2.98 Å, and lies 0.7 Å off the site. At a charge of +2, with one unpaired electron and 72% of the atoms' spin on one Mo, it has 5 Se at 2.26 to 2.60 Å, where Sb had 5 Se at 2.57 to 2.98 Å, and lies 0.8 Å off the site. At a charge of 0, with three unpaired electrons and 84% of the atoms' spin on one Mo, it has 5 Se at 2.49 to 2.65 Å, where Sb had 5 Se at 2.57 to 2.98 Å.", "In DD-RSH-CAM some of the charge is in a band at a charge of −3, so that state is left out.", "The defect's own relaxation in DD-RSH-CAM gained 0.02 eV at +3, 0.02 eV at +2, 0.01 eV at +1, 0.02 eV at 0, 0.03 eV at −1 and 0.04 eV at −2.", "At a charge of +2 the defect can capture an electron from the conduction-band bottom, which frees 1.07 eV. Its luminescence isn't settled, since its levels aren't, so these numbers are only for information. The atoms then move, by 6.3 amu^½ Å in mass-weighted distance, and give 0.39 eV to phonons, so the emission peaks at 0.68 eV. Of that relaxation, 0.09 eV is the correction for the cell's size, mostly for the ions' polarisation beyond it. The motion and its forces are only those within the cell. By the forces that set off that motion, the phonons' mean energy is 22 meV, and so the Huang–Rhys factor is 18. That makes the band 0.22 eV wide at half its height in the cold, and 0.35 eV at 300 K. The two states' parabolas cross 0.29 eV up, which is the classical barrier to capture without light. Any error in DD-RSH-CAM's gap passes into these energies. This capture is at the level (+2/+1), 0.30 eV above the valence-band top and 1.07 eV below the conduction-band bottom. That isn't among the levels above, since the state at a charge of +1 misses being stable by 0.04 eV where it comes nearest. In that state, with two unpaired electrons and 79% of the atoms' spin on one Mo, it has 5 Se at 2.36 to 2.64 Å, where Sb had 5 Se at 2.57 to 2.98 Å, and lies 0.4 Å off the site.", "At a charge of −3 at least one starting structure didn't settle, or moved atoms too far out for this cell, and is left out. Where Mo has a partly filled d or f shell, its levels are less sure, since its starting structures and spins come from semilocal functionals, and a hybrid too can misplace such a shell. That near the valence-band top, and at so high a charge, (+3/+2) and (+2/0) may not lie in the gap at all, given the error of the correction for the cell's size.", "These further numbers aren't settled. A state at a charge of −3 isn't counted, since a rearrangement reached the far half of the cell before the hybrid's own relaxation. If it is counted, then by DD-RSH-CAM's own states, at +3, +2, +1, 0, −1, −2 and −3, the uncounted state at a charge of −3 misses being stable by 0.75 eV."]}, "run_times": ["HSE06 single point, with a search for lower states, in our DFT code, 2 runs (60 atoms): 223 to 1,317 s each on 8 vCPUs (AMD EPYC, Intel Xeon).", "HSE06 relaxation, with a search for lower states, in our DFT code, 9 runs (60 atoms): 258 to 2,644 s each on 8 vCPUs (AMD EPYC, Intel Xeon).", "HSE06 band edges of the host in our DFT code (20 atoms): 21 s on 16 vCPUs (AMD EPYC).", "HSE06 relaxation of the host's own cell in our DFT code (20 atoms): 90 s on 8 vCPUs (AMD EPYC).", "HSE06 band edges of the host in our DFT code (20 atoms): 42 s on 8 vCPUs (Intel Xeon).", "DD-RSH-CAM single point, with a search for lower states, in our DFT code, 2 runs (60 atoms): 271 to 1,476 s each on 8 vCPUs (AMD EPYC, Intel Xeon).", "DD-RSH-CAM relaxation, with a search for lower states, in our DFT code, 9 runs (60 atoms): 269 to 2,267 s each on 8 vCPUs (AMD EPYC, Intel Xeon).", "DD-RSH-CAM band edges of the host in our DFT code (20 atoms): 33 s on 16 vCPUs (AMD EPYC).", "DD-RSH-CAM relaxation of the host's own cell in our DFT code (20 atoms): 147 s on 8 vCPUs (AMD EPYC).", "DD-RSH-CAM band edges of the host in our DFT code (20 atoms): 92 s on 8 vCPUs (AMD EPYC)."]}